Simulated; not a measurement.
{"formula": "ZrSe2", "space_group": "P-3m1", "property": "Seebeck coefficient against doping and temperature", "of": {"carriers": "holes"}, "method": {"name": "Boltzmann equation at a constant relaxation time, on HSE06's bands with spin–orbit coupling, as our own script fitted them to its levels and r²SCAN's", "program": "The DFT code and BoltzTraP2 26.3.1", "known_error": "In our tests on 16 doped crystals with gaps under 1 eV in r²SCAN, it missed 66 measured coefficients by 20 μV/K in the median, and nine in ten by under 70."}, "notes": ["BoltzTraP2 interpolated the bands from 303 k-points that symmetry leaves distinct, and misses further points near the edges by about 1 meV.", "Each mass is that of one parabolic band with as many holes and the same conductivity or Seebeck coefficient. Those are of the holes alone, and count the undoped crystal's own among them.", "The values without an axis are for grains of all orientations side by side.", "While one sign of carrier conducts, the coefficient depends on how the relaxation time changes with energy, and not on its length. The second set of values has scattering in proportion to the density of states, which in doped crystals missed measurements by more, nearly always falling short, and sometimes had the wrong sign.", "The highest power factor is sought among the dopings of 10¹⁷ to 10²¹ per cm³ that give the coefficient the carriers' own sign, and leave the Fermi level within 0.5 eV of the gap.", "Doping only moves the Fermi level in the static crystal's bands, which is crude at 10²¹ per cm³. Phonon drag and polarons are left out, and whether the crystal can be so doped or so heated isn't calculated."], "caution": "Some of these results are doubtful; see the notes after them.", "structure": {"cell": {"a": 3.788, "c": 6.183}, "sites": [["Zr", "1a", 0, 0, 0], ["Se", "2d", "1/3", "2/3", 0.2537]], "relaxed_in": "r²SCAN+rVV10", "starting_structure": "a calculated one from the Materials Project"}, "values": {"net_doping_per_cm3": [1e+18, 1e+19, 1e+20, 1e+21], "seebeck_coefficient_microvolt_per_K": {"300 K": [475, 282, 116, 30], "600 K": [573, 379, 194, 60], "900 K": [231, 422, 244, 89]}, "seebeck_coefficient_with_scattering_by_density_of_states_microvolt_per_K": {"300 K": [395, 211, 70, 15], "600 K": [504, 310, 135, 30], "900 K": [391, 364, 183, 47]}, "seebeck_coefficient_by_axis_microvolt_per_K": {"a": {"300 K": [488, 294, 123, 32], "600 K": [584, 391, 204, 65], "900 K": [117, 427, 256, 97]}, "c": {"300 K": [462, 270, 108, 23], "600 K": [559, 363, 178, 47], "900 K": [488, 412, 224, 71]}}, "conductivity_over_relaxation_time_1e18_per_ohm_m_s": {"300 K": [0.057, 0.57, 5.7, 46], "600 K": [0.055, 0.55, 5.4, 45], "900 K": [0.12, 0.54, 5.1, 44]}, "conductivity_over_relaxation_time_by_axis_1e18_per_ohm_m_s": {"a": {"300 K": [0.044, 0.45, 4.9, 48], "600 K": [0.048, 0.48, 4.8, 47], "900 K": [0.13, 0.49, 4.8, 46]}, "c": {"300 K": [0.081, 0.8, 7.4, 44], "600 K": [0.071, 0.71, 6.6, 42], "900 K": [0.11, 0.62, 5.8, 40]}}, "undoped_seebeck_coefficient_microvolt_per_K": {"600 K": 12, "900 K": -2}, "undoped_seebeck_coefficient_with_scattering_by_density_of_states_microvolt_per_K": {"600 K": 409, "900 K": 286}, "undoped_seebeck_coefficient_by_axis_microvolt_per_K": {"a": {"600 K": -191, "900 K": -140}, "c": {"600 K": 558, "900 K": 429}}, "undoped_conductivity_over_relaxation_time_1e18_per_ohm_m_s": {"600 K": 0.0041, "900 K": 0.11}, "undoped_conductivity_over_relaxation_time_by_axis_1e18_per_ohm_m_s": {"a": {"600 K": 0.0045, "900 K": 0.12}, "c": {"600 K": 0.0034, "900 K": 0.079}}, "undoped_carriers_of_each_sign_per_cm3": {"600 K": 4e+16, "900 K": 1.1e+18}, "fermi_level_below_the_valence_band_top_eV": {"300 K": [-0.07, 0.0, 0.09, 0.35], "600 K": [-0.2, -0.08, 0.06, 0.34], "900 K": [-0.32, -0.18, 0.01, 0.33]}, "conductivity_mass_in_electron_masses": {"300 K": [0.5, 0.5, 0.49, 0.61], "600 K": [0.51, 0.51, 0.52, 0.62], "900 K": [0.54, 0.54, 0.55, 0.64]}, "seebeck_mass_in_electron_masses": {"300 K": [0.87, 0.88, 0.93, 0.98], "600 K": [0.95, 0.95, 0.98, 1.0], "900 K": [0.99, 0.99, 1.0, 1.0]}, "highest_power_factor_over_relaxation_time_1e10_W_per_m_K2_s": {"300 K": 7.7, "600 K": 23, "900 K": 39}, "doping_at_that_power_factor_per_cm3": {"300 K": 9e+19, "600 K": 3e+20, "900 K": 4e+20}, "seebeck_coefficient_at_that_power_factor_microvolt_per_K": {"300 K": 121, "600 K": 129, "900 K": 143}, "gap_of_these_bands_eV": 0.8}, "ground_state": {"method": "r²SCAN+rVV10", "program": "dft", "energy_above_hull_meV_per_atom": 0, "magnetic_order": "none"}, "notes_on_the_results": {"notes": ["The bands are r²SCAN's, corrected by a fit to HSE06's own levels at 62 k-points. Near the edges the fit misses a point that is left out of it by about 5 meV, on average.", "The bands have a gap of 0.80 eV, against a gap of 0.48 eV in r²SCAN with spin–orbit coupling.", "Within 0.3 eV of their top, the valence bands have maxima at Γ (one valley) and at Γ (one valley, 0.03 eV lower).", "The undoped crystal's own electrons and holes change the coefficient by 10 μV/K or more up to 10¹⁹ per cm³ at 900 K, and the second set's often at heavier doping and lower temperature too. Those values hang on the gap, and on giving electrons and holes the same relaxation time.", "The undoped values hang on the gap, and the coefficient above all on the assumption that electrons and holes have the same relaxation time. At 900 K the two sets disagree even in its sign, so the bands alone don't settle it. At 600 K they hold only for a perfect crystal, since a real one's defects can outnumber so few carriers. At 300 K the gap is too wide for the sums to give them.", "The remaining notes are on the crystal's structure and ground state.", "At its size, the gap in r²SCAN+rVV10 is typically 20 to 40% too narrow, by our tests, and can be under half the real one."]}, "run_times": {"this_property": ["r²SCAN single point, 2 runs (3 atoms): 1 s (144 k-points) and 2 s (576 k-points) on 4 vCPUs (AMD EPYC).", "r²SCAN single point with band energies, 3 runs (3 atoms, 320 k-points): from 2 s (bands at 33 k-points) to 4 s (bands at 12 k-points) on 4 vCPUs, summing to 9 s.", "r²SCAN+SOC single point with band energies, 4 runs (3 atoms, 288 k-points): from 11 s (bands at 24 k-points) to 26 s (bands at 126 k-points) on 4 vCPUs, summing to 75 s.", "r²SCAN+SOC single point with band energies (3 atoms, 288 k-points, bands at 156 k-points): 13 s on 16 vCPUs (AMD EPYC).", "Gaussian-process model of a hybrid's correction to the bands, 3 runs: 1 to 2 s each on 4 vCPUs (AMD EPYC), summing to 4 s.", "HSE06+SOC single point with band energies, 2 runs (3 atoms, 144 k-points, light settings): 3.4 min (bands at 17 k-points) and 3.6 min (bands at 21 k-points) on 16 vCPUs (AMD EPYC).", "BoltzTraP2, band interpolation and Boltzmann transport (3 atoms, 5 bands, 303 irreducible k-points): 5 s on 4 vCPUs (AMD EPYC).", "BoltzTraP2, band interpolation and search for valleys (3 atoms, 5 bands, 303 irreducible k-points): 4 s on 4 vCPUs (AMD EPYC).", "Together these used 2.0 vCPU-hours."]}}